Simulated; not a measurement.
{"formula": "C14H6Br2O2", "space_group": "P-1", "property": "refractive index and optical absorption", "method": {"name": "r²SCAN+rVV10 by independent particles, moved to HSE06's gap, without excitons, local fields, phonons or spin–orbit coupling", "program": "dft", "known_error": "In our tests on three crystals of molecules or rare-gas atoms the refractive index was 6 to 9% too high, partly because their relaxed cells are denser than the measured ones."}, "notes": ["Local fields, which are strong in a molecule or a molecular ion, would lower the index most along its bonds, and can halve the birefringence, though they hardly changed a carbonate's.", "The onsets rest on HSE06's gap, which is too narrow in such crystals, and leave out excitons, which lower a real edge and so take back much of that error, or reverse it. In our two tests, that gap lay 0.3 and 0.4 eV above the measured edge of absorption.", "Coordinates of k are in the reciprocal axes of the conventional cell."], "caution": "The crystal's structure or ground state is in some doubt; see the notes after the results.", "values": {"refractive_index_at_long_wavelengths": 2.02, "electronic_permittivity": 4.1, "refractive_index_at_589_nm": 2.24, "refractive_index_at_589_nm_by_polarisation": {"nearly perpendicular to the bc plane": 1.72, "at 3° from b": 2.27, "at 20° from c": 2.63}, "birefringence_at_long_wavelengths": 0.655, "birefringence_at_589_nm": 0.915, "abbe_number": null, "onset_of_direct_absorption_at_1_per_μm_eV": 2.21, "onset_above_band_gap_eV": 0.08, "onset_of_direct_absorption_at_10_per_μm_eV": 2.45, "direct_absorption_at_589_nm_per_μm": 0, "efficiency_of_an_ideal_solar_cell_0.5_μm_thick_by_direct_absorption_percent": 17.3}, "structure": {"cell": {"a": 7.148, "b": 7.908, "c": 11.224, "alpha": 73.75, "beta": 76.39, "gamma": 64.57}, "sites": [["C", "2i", 0.1835, 0.2668, 0.2911], ["C", "2i", 0.1967, 0.3755, 0.3646], ["C", "2i", 0.2048, 0.0795, 0.339], ["C", "2i", 0.2261, 0.296, 0.489], ["C", "2i", 0.235, 0.9999, 0.4645], ["C", "2i", 0.2408, 0.1087, 0.5427], ["C", "2i", 0.2511, 0.1393, 0.7563], ["C", "2i", 0.2594, 0.7992, 0.5117], ["C", "2i", 0.2677, 0.0638, 0.8824], ["C", "2i", 0.2591, 0.0284, 0.6762], ["C", "2i", 0.2843, 0.8365, 0.7279], ["C", "2i", 0.2942, 0.8741, 0.9307], ["C", "2i", 0.2946, 0.7104, 0.6498], ["C", "2i", 0.3024, 0.7595, 0.855], ["H", "2i", 0.1852, 0.521, 0.3263], ["H", "2i", 0.1999, -0.0078, 0.2818], ["H", "2i", 0.2375, 0.3852, 0.5425], ["H", "2i", 0.2342, 0.2866, 0.7218], ["H", "2i", 0.2618, 0.1521, 0.9426], ["H", "2i", 0.3257, 0.6108, 0.8908], ["O", "2i", 0.2535, 0.7013, 0.4474], ["O", "2i", 0.3269, 0.5418, 0.6888], ["Br", "2i", 0.1364, 0.3773, 0.1224], ["Br", "2i", 0.3301, 0.7711, 0.1019]], "relaxed_in": "r²SCAN+rVV10", "starting_structure": "a measured one from the Crystallography Open Database"}, "ground_state": {"method": "r²SCAN+rVV10", "program": "dft", "energy_above_hull_meV_per_atom": 282, "magnetic_order": "none"}, "notes_on_the_results": {"notes": ["Every transition is moved up by 0.70 eV, which makes the least direct gap 2.13 eV, as in HSE06. That is also its band gap.", "The transition across r²SCAN+rVV10's least direct gap, at the zone-boundary point k = (0, 0.5, 0), is forbidden or nearly so: its Kane energy 2|p|²/m is under 0.01 eV. The first transition at that point whose mean Kane energy is 1 eV or more lies 1.97 eV higher.", "Some polarisation reaches 1 per μm at 2.16 eV, and at 2.42 eV all of them do, a spread of 0.26 eV. The first polarisation lies at 18° from c and the last at 34° from b, 67° apart.", "Up to 9 eV, the mean ε₂, smoothed by 0.1 eV, has 6 peaks, of which the lowest in energy and the most prominent are 1.3 at 2.5 eV, 7.5 at 4.3 eV, 3.2 at 5.4 eV and 2.5 at 7.0 eV.", "The mean index doesn't rise from 656 nm to 486, where it is 2.16 and 2.06, so it has no Abbe number.", "Sunlight (AM1.5G) offers 11.9 mA/cm² above the band gap of 2.13 eV, of which a film 500 nm thick on a mirror, with no reflection at its front, absorbs 10.3. With only the radiative loss of a perfect absorber with that gap, a film's efficiency would be 17.3%.", "The remaining notes are on the crystal's structure and ground state.", "In our tests on crystals of molecules, so narrow a gap in r²SCAN+rVV10 was typically 25 to 40% narrower than HSE06's, which may itself be too narrow."]}, "run_times": {"this_property": ["HSE06 single point with band energies (48 atoms, 24 k-points, bands at 4 k-points): 45 s on 32 vCPUs (Intel Xeon).", "r²SCAN+rVV10 single point with independent-particle optics (48 atoms, 40 k-points, 214 bands, k·p interpolation between the k-points): 38 s on 16 vCPUs (AMD EPYC).", "r²SCAN+rVV10 single point with independent-particle optics (48 atoms, 40 k-points, 1 k-point for the optics, 59 empty bands): 23 s on 16 vCPUs (AMD EPYC).", "Together these used 40 vCPU-minutes."]}}